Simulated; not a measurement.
{"formula": "Am", "space_group": "P6_3/mmc", "property": "Bader charges", "method": {"name": "r²SCAN, with Bader's analysis of the density", "program": "our DFT code", "known_error": "In our tests on over 100 crystals, our DFT code's and VASP's mean charges of an element differed by 0.01 e in the median, and by about 0.3 e at most, in perchlorates, where our DFT code's match a calculation with all the electrons."}, "notes": ["A Bader charge is not an oxidation state: in a salt it's usually smaller, and in an alloy it also counts how the atoms share the space.", "Our own script averages the atoms' charges, and gives any maximum of the density on a bond between two like atoms of a non-metal or metalloid to those atoms.", "Electrons between the atoms, as in an electride, count as an atom's unless the density has a maximum there.", "The values leave out spin–orbit coupling.", "The remaining notes are on the crystal's structure and ground state.", "A partly filled 5f shell has several states in r²SCAN, and a calculation can end in one that is up to 0.1 eV per atom above the lowest, with another gap and another ranking of the magnetic orders. In our tests, r²SCAN's volumes for metals with moments on americium ran from 4 to 15% too large. In our tests against measurement, r²SCAN bound trivalent americium too weakly, by about 0.8 eV for each Am atom, and tetravalent by 0.4. So it can make americium divalent where it really isn't.", "The ground state's moments on americium are the spins alone, without the orbital moments that spin–orbit coupling brings. In trivalent americium, the usual kind, the orbital moment cancels the spin, so americium may really have no moment.", "DFT can miss strong correlation in the 5f bands of americium, so the real states at the Fermi level may be quite different.", "r²SCAN can give a metal moments that are too large, or that the real one lacks, and can choose the wrong order."], "caution": "The crystal's structure or ground state is in some doubt; see the notes after the results.", "values": {"mean_charges_e": {"Am": 0.0}, "mean_basin_volumes_Å3": {"Am": 33.8}}, "structure": {"cell": {"a": 3.639, "c": 11.775}, "sites": [["Am", "2a", 0, 0, 0], ["Am", "2c", "1/3", "2/3", 0.25]], "relaxed_in": "r²SCAN", "starting_structure": "a measured one from the Crystallography Open Database"}, "ground_state": {"method": "r²SCAN", "program": "our DFT code", "energy_above_hull_meV_per_atom": 0, "magnetic_order": "antiferromagnetic"}, "notes_on_the_results": {"notes": ["The remaining notes are on the crystal's structure and ground state.", "Its volume ends 15% larger than in the measured structure from which it began, which is beyond the usual error.", "A non-collinear magnetic order, of which none was calculated, is likely to be lower.", "In its magnetic order, a distortion shifts atoms by up to 0.03 Å, which is averaged out in the structure that is given.", "Spin–orbit coupling takes the ground state's density of states at the Fermi level from 1.02 to 1.58 per eV per atom. So large a change may come from a sharp peak, and is then unreliable."]}, "run_times": {"this_property": ["Our DFT code, r²SCAN single point with Bader charges (4 atoms, 1,944 k-points, spin-polarised): 95 s on 16 vCPUs (AMD EPYC)."]}}